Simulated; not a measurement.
{"formula": "Ca3Rh2Au", "space_group": "P4/mmm", "property": "relaxed structure and formation energy", "method": {"name": "r²SCAN", "program": "dft", "known_error": "On alloys and other crystals with few anions or none in our tests, it missed measured formation enthalpies by 0.05 eV per atom and volumes by 1.5% on average. Its competing phases and elements may have used any of our builds. Put on one zero, their energies agreed within 0.13 meV per atom in nine of ten, but about one magnetic run in fifty ended in another state."}, "notes": ["The values with spin–orbit coupling rest on a further run, with no atom moved. All the others leave it out.", "The hull is built from a list of measured and predicted phases of these elements, in the same method. Most of those were relaxed by a learned potential and then loosely by DFT, which in a few left the potential's cell as it was.", "In our tests the cohesive energies of 22 transition metals missed by 0.4 eV per atom on average, and a compound carries its elements' errors in proportion.", "The states at the Fermi level are averaged over about 0.1 eV.", "A label such as Ca1 counts that element's sites, in the structure's order.", "The formation energy is relative to fcc Ca, fcc Rh and fcc Au.", "Our list of phases has no other structure of this formula, so none was compared."], "structure": {"cell": {"a": 3.391, "c": 10.875}, "sites": [["Rh", "2g", 0, 0, 0.3373], ["Au", "1a", 0, 0, 0], ["Ca", "1d", 0.5, 0.5, 0.5], ["Ca", "2h", 0.5, 0.5, 0.1827]], "relaxed_in": "r²SCAN", "before_relaxation": {"source": "a guess, made by putting other elements into a known structure and scaling its cell", "space_group": "P4/mmm", "cell": {"a": 3.549, "c": 10.472}, "sites": [["Rh", "2g", 0, 0, 0.3369], ["Au", "1a", 0, 0, 0], ["Ca", "1d", 0.5, 0.5, 0.5], ["Ca", "2h", 0.5, 0.5, 0.2]]}}, "values": {"formation_energy_eV_per_atom": -0.473, "energy_above_hull_meV_per_atom": 86, "cohesive_energy_eV_per_atom": 3.9, "band_gap_eV": 0.0, "states_at_fermi_level_per_eV_per_atom": 0.39, "unenhanced_sommerfeld_coefficient_mJ_per_K2_per_mol_of_atoms": 0.91, "density_g_per_cm3": 6.95, "volume_Å3_per_atom": 20.84, "magnetic_order": "none", "formation_energy_with_spin_orbit_eV_per_atom": -0.465, "band_gap_with_spin_orbit_eV": 0.0, "states_at_fermi_level_with_spin_orbit_per_eV_per_atom": 0.4, "dimensions_of_bonding": 3, "is_polar": false, "nearest_neighbours_Å": {"Ca–Rh": 2.93, "Ca–Au": 3.11}, "neighbours": {"Rh": "8 Ca (4 at 2.93 and 4 at 2.98 Å) and 4 Rh at 3.39 Å", "Au": "8 Ca at 3.11 Å and 4 Au at 3.39 Å", "Ca1": "8 Rh at 2.98 Å and 6 Ca (4 at 3.39 and 2 at 3.45 Å)", "Ca2": "4 Rh at 2.93 Å, 4 Au at 3.11 Å and 5 Ca (4 at 3.39 and 1 at 3.45 Å)"}, "shortest_distances_of_other_pairs_Å": {"Rh–Au": 3.67}, "lowest_mixture_of_other_formulas": [{"formula": "CaRh2", "space_group": "P6_3/mmc", "share_of_atoms": 0.4, "formation_energy_eV_per_atom": -0.448, "structure_is_by_analogy": true}, {"formula": "Ca3Au2", "space_group": "R-3", "share_of_atoms": 0.333, "formation_energy_eV_per_atom": -0.747, "structure_is_by_analogy": true}, {"formula": "Ca5Rh2Au", "space_group": "I4/mcm", "share_of_atoms": 0.267, "formation_energy_eV_per_atom": -0.49, "structure_is_by_analogy": true}], "energy_above_that_mixture_meV_per_atom": 86}, "notes_on_the_results": {"notes": ["DFT reaches this structure both by itself and after a learned potential has taken the relaxation's first steps. No distortion of lower symmetry was looked for, except any that an order of spins or orbitals brings, so the crystal may be unstable against one.", "No lower state came from starting with parallel spins."]}, "run_times": {"relaxation_and_ground_state": ["The learned potential PET-MAD, first guess at the structure, which DFT may not use (6 atoms): 10 s on 4 vCPUs (AMD EPYC).", "r²SCAN single point, 6 runs (6 atoms): from 8 s (100 k-points, spin-polarised) to 17 s (726 k-points) on 4 vCPUs (AMD EPYC), summing to 70 s.", "r²SCAN relaxation, 3 runs (6 atoms): from 10 s (128 k-points, 5 steps) to 22 s (324 k-points, 8 steps) on 4 vCPUs (AMD EPYC), summing to 50 s.", "r²SCAN single point with band energies (6 atoms, 384 k-points, bands at 164 k-points): 10 s on 4 vCPUs (AMD EPYC).", "r²SCAN single point with density of states (6 atoms, 144 k-points, 1,152-point k-mesh for the density of states): 14 s on 4 vCPUs (AMD EPYC).", "r²SCAN+SOC single point with density of states (6 atoms, 144 k-points, 1,152-point k-mesh for the density of states): 16 s on 16 vCPUs (AMD EPYC).", "Together these used 15 vCPU-minutes."]}}